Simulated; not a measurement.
{"formula": "Nb5Se2", "space_group": "I4/mmm", "property": "relaxed structure and formation energy", "method": {"name": "r²SCAN+rVV10", "program": "dft", "known_error": "On layered crystals in our tests, it missed measured formation enthalpies by 0.08 eV per atom and volumes by 1.9% on average. Its competing phases and elements may have used any of our builds. Put on one zero, their energies agreed within 0.13 meV per atom in nine of ten, but about one magnetic run in fifty ended in another state."}, "notes": ["A learned potential took the relaxation's first steps, and DFT finished it. No distortion of lower symmetry was looked for, except any that an order of spins or orbitals brings, so the crystal may be unstable against one.", "The hull is built from a list of measured and predicted phases of these elements, in the same method. Most of those were relaxed by a learned potential and then loosely by DFT, which in a few left the potential's cell as it was.", "In our tests the cohesive energies of 22 transition metals missed by 0.4 eV per atom on average, and a compound carries its elements' errors in proportion.", "The states at the Fermi level are averaged over about 0.1 eV.", "A label such as Nb1 counts that element's sites, in the structure's order.", "The formation energy is relative to bcc Nb and trigonal Se.", "Our list of phases has no other structure of this formula, so none was compared."], "values": {"formation_energy_eV_per_atom": -0.531, "energy_above_hull_meV_per_atom": 14, "cohesive_energy_eV_per_atom": 6.14, "band_gap_eV": 0.0, "states_at_fermi_level_per_eV_per_atom": 0.62, "unenhanced_sommerfeld_coefficient_mJ_per_K2_per_mol_of_atoms": 1.46, "density_g_per_cm3": 7.83, "volume_Å3_per_atom": 18.86, "magnetic_order": "none", "dimensions_of_bonding": 2, "is_polar": false, "nearest_neighbours_Å": {"Nb–Se": 2.65, "Nb–Nb": 2.87}, "neighbours": {"Nb1": "14 Nb (8 at 2.87, 2 at 3.28 and 4 at 3.36 Å)", "Nb2": "4 Se at 2.65 Å and 9 Nb (4 at 2.91, 1 at 3.28 and 4 at 3.36 Å)", "Nb3": "1 Se at 2.85 Å and 13 Nb at 2.87 to 3.36 Å", "Se": "5 Nb (4 at 2.65 and 1 at 2.85 Å)"}, "lowest_mixture_of_other_formulas": [{"formula": "Nb2Se", "space_group": "C2/m", "share_of_atoms": 0.857, "formation_energy_eV_per_atom": -0.636, "structure_is_from": "the Materials Project"}, {"formula": "Nb", "share_of_atoms": 0.143}], "energy_above_that_mixture_meV_per_atom": 14}, "structure": {"cell": {"a": 3.36, "c": 23.393}, "sites": [["Nb", "2a", 0, 0, 0], ["Nb", "4e", 0, 0, 0.1403], ["Nb", "4e", 0, 0, 0.4312], ["Se", "4e", 0, 0, 0.3094]], "relaxed_in": "r²SCAN+rVV10", "before_relaxation": {"source": "a calculated one, made by putting other elements into a structure from the Materials Project or the Crystallography Open Database and relaxing it with the learned potential PET-OMat", "space_group": "I4/mmm", "cell": {"a": 3.402, "c": 23.786}, "sites": [["Nb", "2a", 0, 0, 0], ["Nb", "4e", 0, 0, 0.1372], ["Nb", "4e", 0, 0, 0.4331], ["Se", "4e", 0, 0, 0.3135]]}}, "notes_on_the_results": {"notes": ["Through its 4 Se, Nb2 shares edges with 4 Nb, and corners with 8 Nb (Nb–Se–Nb 64 to 127°). Through its 1 Se, Nb3 shares corners with 4 Nb (Nb–Se–Nb 64°).", "The strongest bonds, judged by their lengths, form layers, and the shortest contact between those is Se–Se at 3.66 Å.", "No lower state came from starting with parallel spins."]}, "run_times": {"relaxation_and_ground_state": ["r²SCAN+rVV10 single point, 4 runs (7 atoms): from 4 s (256 k-points, light settings) to 10 s (256 k-points, spin-polarised, light settings) on 4 vCPUs (AMD EPYC), summing to 31 s.", "r²SCAN+rVV10 relaxation (7 atoms, 256 k-points, 7 steps): 18 s on 4 vCPUs (AMD EPYC).", "r²SCAN+rVV10 relaxation (7 atoms, 675 k-points, 7 steps): 11 s on 16 vCPUs (AMD EPYC).", "r²SCAN+rVV10 single point with band energies (7 atoms, 324 k-points, bands at 157 k-points): 8 s on 16 vCPUs (AMD EPYC).", "Together these used 8.3 vCPU-minutes."]}}